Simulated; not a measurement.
{"formula": "TmRh3B", "space_group": "Pm-3m", "property": "electric field gradients and quadrupole couplings", "method": {"name": "r²SCAN", "program": "our DFT code", "known_error": "In our tests on 74 crystals, none a known magnet or with a U, 83 quadrupole couplings lay typically 10% from the measured ones, but small ones can be far off, and in four salts with nearly degenerate d orbitals Fe's Mössbauer splittings were mostly 1.6 to 3 times too large."}, "notes": ["The gradients are for atoms at rest. Vzz is the tensor's principal value of largest size.", "The gradients are those of the magnetic state, whose order, uneven filling of the orbitals or slight distortion can give a site a gradient or an asymmetry that the structure's symmetry forbids. Where it makes a site's atoms differ, the largest is given.", "In our tests on five metals of lanthanides with 4f in the core, each relaxed in both codes, our DFT code's and VASP's gradients at atoms other than the lanthanide and Pt differed by up to a quarter, and small ones and their asymmetries by more.", "The remaining notes are on the crystal's structure and ground state.", "Tm is calculated as trivalent, with its 4f electrons held in the core, so their moment and levels are left out. Its PAW file is pslibrary's, regenerated with an added f projector that was set by agreement with VASP."], "caution": "The crystal's structure or ground state is in some doubt; see the notes after the results.", "structure": {"cell": {"a": 4.145}, "sites": [["Tm", "1a", 0, 0, 0], ["Rh", "3c", 0, 0.5, 0.5], ["B", "1b", 0.5, 0.5, 0.5]], "relaxed_in": "r²SCAN", "starting_structure": "a measured one from the Crystallography Open Database"}, "values": {"sites": {"Tm": {"Vzz_1e21_V_per_m2": 0.0}, "Rh": {"Vzz_1e21_V_per_m2": -3.74, "asymmetry": 0.0, "Vzz_axis": "along ⟨100⟩ (towards a neighbouring B)"}, "B": {"Vzz_1e21_V_per_m2": 0.0}}}, "ground_state": {"method": "r²SCAN", "program": "our DFT code", "energy_above_hull_meV_per_atom": 0, "magnetic_order_without_4f_moments": "ferromagnetic", "kind_of_order_is_decided_in_this_method": false}, "notes_on_the_results": {"notes": ["Among the atoms of Rh, Vzz lies along 3 different directions.", "By Löwdin's projections, Rh's d orbitals hold 8.28 electrons, and dxy + dx²−y² − (dxz + dyz)/2 − dz² is +0.37, with z along the axis of Vzz. These counts move charge from anions to cations, so they compare only between sites with like neighbours, and to about 0.03 electron. A positive imbalance makes Vzz more positive, but uneven p orbitals, which aren't counted, often outweigh it.", "The remaining notes are on the crystal's structure and ground state.", "The magnetic order is undecided, since the lowest states are too close to rank with confidence. DFT often gives a metal weak moments, outside its 4f shells, that the real one lacks, so this one's may not be real."]}, "run_times": {"this_property": ["Our DFT code, r²SCAN single point with electric field gradients, 2 runs (5 atoms, spin-polarised): 40 s (2,916 k-points) and 77 s (5,488 k-points) on 4 vCPUs (AMD EPYC).", "Our DFT code, r²SCAN single point (5 atoms, 1,372 k-points, spin-polarised): 17 s on 4 vCPUs (AMD EPYC).", "Together these used 8.9 vCPU-minutes."]}}